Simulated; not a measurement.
{"formula": "K3SbSeS3", "space_group": "R3c", "property": "lattice thermal conductivity", "of": {"temperature_K": 300}, "method": {"name": "the phonons' Boltzmann equation with three-phonon, four-phonon and isotope scattering, and wave-like tunnelling between branches, on forces from r²SCAN+rVV10", "program": "The DFT code, phono3py 4.13 and FourPhonon 1.3, with our own scripts for the force constants", "known_error": "In our test of r²SCAN near 300 K on 7 crystals with such strongly damped phonons, it was typically a factor of 1.4 from the measured value, and mostly too low."}, "notes": ["Se and S are ordered here on sites with like surroundings, over which a real sample may mix them at random. The conductivity is the ordered model's. Scattering by disorder is left out, so the disordered alloy's may be several times lower, above all where it mixes unlike masses.", "The conductivity is a mean over directions, for the perfect lattice as it is at 0 K, whether or not that survives to this temperature.", "The force constants were fitted to the forces in 86 randomly displaced supercells, with Born charges found by perturbation theory with r²SCAN.", "The strongest bonds set the cubic forces' share, which says little of a loosely held atom.", "The carriers' medians are weighted by the heat that each mode carries, and that of the free path needn't be the product of the other two. These medians follow whichever modes still carry the heat, so more scattering can raise them.", "Branches are counted from the lowest at each wavevector.", "The phonons' mesh has 375 wavevectors, and a listed mode's share of the heat is that of all its equivalent wavevectors together. The modes nearest Γ also stand for the longer waves that the mesh misses, so their shares, and those of the lowest frequencies, depend on the mesh. The four-phonon rates are sampled at random, so the lifetime and share of a mode that is scattered mostly that way can be far off.", "Tunnelling between branches is in the conductivity, and is left out of the shares of the heat and of the medians.", "Wavevectors q are in the reciprocal axes of the conventional cell.", "The values leave out spin–orbit coupling.", "The remaining notes are on the crystal's structure and ground state.", "The gap in r²SCAN+rVV10 is typically 20 to 30% too narrow, by our tests."], "caution": "Some of these results are doubtful; see the notes after them.", "structure": {"cell": {"a": 11.052, "c": 13.24}, "sites": [["K", "18b", 0.0091, 0.4648, 0], ["Sb", "6a", 0, 0, 0.0052], ["Se", "6a", 0, 0, 0.1933], ["S", "18b", 0.1944, 0.4366, 0.6122]], "relaxed_in": "r²SCAN+rVV10", "starting_structure": "a calculated one, made by putting other elements into a structure from the Materials Project or the Crystallography Open Database and relaxing it with the learned potential PET-OMat"}, "values": {"conductivity_W_per_m_K": 0.41, "conductivity_by_axis_W_per_m_K": {"a": 0.38, "b": 0.38, "c": 0.47}, "isotopically_pure_conductivity_W_per_m_K": 0.42, "conductivity_in_100_nm_grains_W_per_m_K": 0.4, "conductivity_by_axis_within_one_100_nm_grain_W_per_m_K": {"a": 0.38, "b": 0.38, "c": 0.43}, "frequency_below_which_heat_is_carried_in_100_nm_grains_cm-1": {"50%": 42, "90%": 145}, "percent_of_heat_by_the_lowest_three_branches_in_100_nm_grains": 49, "lattice_thermal_diffusivity_mm2_per_s": 0.31, "isochoric_heat_capacity_MJ_per_m3_K": 1.34, "heat_carriers": {"median_free_path_nm": 2.0, "median_speed_km_per_s": 1.3, "median_lifetime_ps": 1.6, "percent_of_heat_capacity_that_carries_half_the_heat": 3.2}, "frequency_below_which_heat_is_carried_cm-1": {"50%": 40, "90%": 143}, "percent_of_heat_by_frequency_cm-1": {"0 to 25": 27, "25 to 50": 36, "50 to 75": 11, "75 to 100": 5, "100 to 125": 6, "125 to 150": 6, "150 to 175": 2, "175 to 200": 1, "200 to 225": 1, "over 225": 5}, "percent_of_heat_by_branch": {"1": 16, "2": 19, "3": 17, "4": 5, "5": 8, "6": 2, "7 to 48": 34}, "modes_that_carry_the_most_heat": [{"branch": 3, "at": "q = (0, 0, 1/5)", "equivalent_wavevectors": 2, "frequency_cm-1": 14, "speed_km_per_s": 2.8, "lifetime_ps": 29, "percent_of_heat": 6.3}, {"branch": 2, "at": "q = (1/5, 0, 0)", "equivalent_wavevectors": 6, "frequency_cm-1": 15, "speed_km_per_s": 2.2, "lifetime_ps": 6.7, "percent_of_heat": 3.8}, {"branch": 3, "at": "q = (1/5, 0, 0)", "equivalent_wavevectors": 6, "frequency_cm-1": 20, "speed_km_per_s": 2.6, "lifetime_ps": 2.2, "percent_of_heat": 1.8}, {"branch": 3, "at": "q = (0, 1/5, 1/5)", "equivalent_wavevectors": 6, "frequency_cm-1": 26, "speed_km_per_s": 2.6, "lifetime_ps": 2.4, "percent_of_heat": 1.5}, {"branch": 3, "at": "q = (0, 0, 2/5)", "equivalent_wavevectors": 2, "frequency_cm-1": 28, "speed_km_per_s": 2.6, "lifetime_ps": 9.0, "percent_of_heat": 1.4}, {"branch": 5, "at": "q = (1/5, 1/5, 1/5)", "equivalent_wavevectors": 12, "frequency_cm-1": 43, "speed_km_per_s": 2.2, "lifetime_ps": 1.7, "percent_of_heat": 1.3}, {"branch": 2, "at": "q = (0, 1/5, 1/5)", "equivalent_wavevectors": 6, "frequency_cm-1": 16, "speed_km_per_s": 2.1, "lifetime_ps": 3.1, "percent_of_heat": 1.3}, {"branch": 1, "at": "q = (1/5, 0, 2/5)", "equivalent_wavevectors": 6, "frequency_cm-1": 17, "speed_km_per_s": 1.8, "lifetime_ps": 5.1, "percent_of_heat": 1.2}], "heat_capacity_weighted_anharmonic_linewidth_percent_of_frequency": 6.0, "cubic_forces_at_classical_thermal_displacements_percent_of_harmonic": 23, "four_phonon_percent_of_heat_carrying_phonons_scattering": 27, "tunnelling_percent_of_conductivity": 40}, "ground_state": {"method": "r²SCAN+rVV10", "program": "dft", "energy_above_hull_meV_per_atom": 0, "magnetic_order": "none"}, "notes_on_the_results": {"notes": ["The conductivity would be 30% higher without four-phonon scattering, and 2% lower in the relaxation-time approximation.", "Our own correction for the longest sound waves, which phono3py's mesh samples poorly, gives 5% of the conductivity.", "The grains' walls are taken to scatter every phonon. The conductivity in grains includes 0.17 W/(m K) of tunnelling, which was calculated again with the walls' scattering added to the modes' widths. The values by axis within one grain include tunnelling.", "Tunnelling isn't calculated again for the mean values without four-phonon scattering and with one isotope of each element, but is held at 0.17 W/(m K).", "By the fitted force constants, the lowest optical mode at Γ is 29 cm⁻¹, with 64% of its kinetic energy on K and 24% on Se; and the lowest mode of the waves that double the cell, at q = (1/2, 0, 1/2), is 23 cm⁻¹, with 47% of its kinetic energy on K, 19% on Sb, 18% on S and 16% on Se. Under 40 cm⁻¹ the fit can be off by tens of cm⁻¹, and can hide a weak instability. A mode can be low because its atoms are heavy, so these shares needn't show which atom is held most loosely.", "At 300 K its phonons are strongly damped. Heat then also shifts their frequencies, which is left out, and can change the value by a third or more.", "A separate calculation of its harmonic spectrum, by frozen waves, found no imaginary mode at its own wavevectors."]}, "run_times": {"this_property": ["Drawing of randomly displaced supercells: 2 s on 4 vCPUs (AMD EPYC).", "r²SCAN+rVV10 single point, 90 runs: from 7 s (48 atoms, 6 k-points) to 40 s (80 atoms, 4 k-points) on 16 vCPUs, summing to 26 min.", "r²SCAN DFPT permittivity and Born charges with their ground state (16 atoms, 32 k-points, further k-points of its own for the field's response): 21 s on 16 vCPUs (Intel Xeon).", "phono3py and FourPhonon, phonon Boltzmann transport with three-phonon scattering and randomly sampled four-phonon processes, after a fit of force constants to given forces (16 atoms, 375 three-phonon q-points): 3.3 min on 16 vCPUs (Intel Xeon).", "Together these used 8.0 vCPU-hours."]}}